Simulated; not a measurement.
{"formula": "RbLiSrI4", "space_group": "P2_1/m", "property": "orbital make-up of the electronic states", "method": {"name": "r²SCAN+rVV10, with Löwdin's projections of the states", "program": "our DFT code", "known_error": "In our tests on 61 crystals, our DFT code and VASP agreed within 0.05 eV on a centre and 1 point on a share nine times in ten, but another choice of orbitals often changes a share by 10 to 60% of itself, and typically moves a centre by 0.1 eV, or by 0.3 for an early metal's d and 0.7 for a metal's p."}, "notes": ["Our DFT code projects the states on free atoms' orbitals, made orthogonal by Löwdin's method, and our own script averages over energy, so counts and shares are approximate.", "A shell's centre is the mean energy of the middle 80% of its filled states, over all its element's atoms, and its marks are the means around their 10% and 90% points. Its count includes its share of the bonds, so a formally empty shell has one too.", "Energies are from the valence-band top, and states are counted down to −17 eV. A shell may have gaps between its marks, so its centre is a mean and needn't be a level. Weight in a distant band can pull a mark far out, and the centre too.", "The shares of the highest filled and the lowest empty state are means over any states that are degenerate with them. Those within 0.3 eV can differ, since a flatter band nearby can outweigh that state.", "The empty d shell of Sr is projected on for the shares, and not for the counts.", "The d shell of Sr is wide enough to take in part of the neighbours' states, so its weight in the filled states can be too high.", "These states are calculated without spin–orbit coupling, which would split I 5p and Rb 4p.", "The remaining notes are on the crystal's structure and ground state.", "The gap of a halide in r²SCAN+rVV10 is typically 25 to 35% too narrow, by our tests.", "With spin–orbit coupling a gap in r²SCAN+rVV10 is usually too narrow, so it needn't be nearer the real one than the gap without."], "caution": "Some of these results are doubtful; see the notes after them.", "values": {"filled_shells": {"Rb 4p": {"electrons_per_atom": 6.0, "centre_eV": -10.08, "lower_mark_eV": -10.2, "upper_mark_eV": -10.0}, "I 5p": {"electrons_per_atom": 5.7, "centre_eV": -1.27, "lower_mark_eV": -2.3, "upper_mark_eV": -0.5}}, "shares_within_0.3_eV_of_the_valence_band_top_percent": {"I 5p": 98, "Sr 4d": 1, "the rest": 1}, "shares_within_0.3_eV_of_the_conduction_band_bottom_percent": {"Sr 4d": 53, "I 5p": 3, "the rest": 44}, "shares_of_the_highest_filled_state_percent": {"I 5p": 98, "Sr 4d": 1, "the rest": 1}, "shares_of_the_lowest_empty_state_percent": {"Sr 4d": 62, "I 5p": 1, "the rest": 37}}, "structure": {"cell": {"a": 7.584, "b": 7.934, "c": 9.787, "beta": 108.97}, "sites": [["Rb", "2e", 0.2327, 0.25, 0.0552], ["Li", "2e", 0.7715, 0.25, 0.6847], ["Sr", "2e", 0.2294, 0.25, 0.5569], ["I", "2e", 0.5564, 0.25, 0.4076], ["I", "2e", 0.5774, 0.25, 0.8685], ["I", "4f", 0.0183, 0.507, 0.725]], "relaxed_in": "r²SCAN+rVV10", "starting_structure": "a calculated one from the Alexandria database"}, "ground_state": {"method": "r²SCAN+rVV10", "program": "our DFT code", "energy_above_hull_meV_per_atom": 29, "magnetic_order": "none"}, "notes_on_the_results": {"notes": ["The highest energy at which Rb 4p holds most of the states is −9.98 eV, and the next band begins 7.05 eV above that.", "The rest of the states lies in shells that aren't named, such as most elements' outer s, or in no orbital, as between the atoms. At the conduction-band bottom it is so large that the named shells are a poor description. Most metals' empty p shells aren't projected on, so their neighbours' counts and shares take in part of that weight."]}, "run_times": {"this_property": ["Our DFT code, r²SCAN+rVV10 single point with density of states, 2 runs (14 atoms, 48 k-points, 336-point k-mesh for the density of states): 74 s to 1.7 min each on 16 vCPUs (Intel Xeon).", "Of these, the runs added for the analysis of the shells (methods run: r²SCAN+rVV10) used 20 vCPU-minutes.", "Of these, the runs added for the analysis of the band edges (methods run: r²SCAN+rVV10) used 27 vCPU-minutes.", "A calculation may also rest on runs that weren't added for it."]}}